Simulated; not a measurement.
{"formula": "Mg2P2O7", "space_group": "C2/m", "property": "shifts of the vibrations at Γ with pressure", "method": {"name": "harmonic modes at Γ, from force constants by perturbation theory in r²SCAN, in cells with 2% less and more volume, with the shape and atoms relaxed", "program": "The DFT code, with our own scripts for the modes and their slopes", "known_error": "In our tests on 14 insulators without moments, half of 62 measured slopes, all under 10 cm⁻¹ per GPa, were met within 0.4, and nine in ten within 1.1."}, "notes": ["A Grüneisen parameter is −d ln ν/d ln V, and a slope is that times the frequency over the bulk modulus, both at zero pressure and 0 K.", "In our tests, two codes' Grüneisen parameters differed by up to 0.15 for lines above 170 cm⁻¹, and mostly by up to 0.4 for those from 90 to 150, and none under 90 was compared. For a line near 90 cm⁻¹ that pressure softens fast, they were −5.9 and −4.4.", "Polar modes are taken at their transverse frequencies.", "The cell's angles change too, so the axes' changes needn't add up to the volume's.", "Wavevectors q are in the reciprocal axes of the conventional cell. After ≡ comes the shortest equivalent one.", "The remaining notes are on the crystal's structure and ground state.", "The gap in r²SCAN is typically 20 to 30% too narrow, by our tests."], "structure": {"cell": {"a": 6.462, "b": 8.288, "c": 4.507, "beta": 103.66}, "sites": [["Mg", "4g", 0, 0.3121, 0], ["P", "4i", 0.2198, 0, 0.4065], ["O", "2c", 0, 0, 0.5], ["O", "4i", 0.3811, 0, 0.7131], ["O", "8j", 0.2264, 0.1524, 0.2203]], "relaxed_in": "r²SCAN", "starting_structure": "a calculated one from the Materials Project"}, "values": {"highest_mode_slope_cm-1_per_GPa": 7.2, "highest_mode_gruneisen_parameter": 0.81, "least_gruneisen_parameter_of_modes_from_50_cm-1": -2.1, "modes": [{"frequency_cm-1": 68, "symmetry": "Au", "allowed_in": "infrared", "gruneisen_parameter": -2.1, "slope_cm-1_per_GPa": -1.1, "kinetic_energy_and_motion": "O 94%; bends P₂O₇ groups"}, {"frequency_cm-1": 145, "symmetry": "Bu", "allowed_in": "infrared", "gruneisen_parameter": 1.0, "slope_cm-1_per_GPa": 1.1, "kinetic_energy_and_motion": "O 87%; bends P₂O₇ groups"}, {"frequency_cm-1": 196, "symmetry": "Bg", "allowed_in": "Raman", "gruneisen_parameter": 4.04, "slope_cm-1_per_GPa": 6.2, "kinetic_energy_and_motion": "Mg 91%; stretches Mg–O"}, {"frequency_cm-1": 206, "symmetry": "Bu", "allowed_in": "infrared", "gruneisen_parameter": 3.79, "slope_cm-1_per_GPa": 6.1, "kinetic_energy_and_motion": "Mg 70%, O 26%; stretches Mg–O"}, {"frequency_cm-1": 214, "symmetry": "Bg", "allowed_in": "Raman", "gruneisen_parameter": 0.21, "slope_cm-1_per_GPa": 0.4, "kinetic_energy_and_motion": "O 70%, P 19%; turns P₂O₇ groups"}, {"frequency_cm-1": 248, "symmetry": "Au", "allowed_in": "infrared", "gruneisen_parameter": -0.04, "slope_cm-1_per_GPa": -0.1, "kinetic_energy_and_motion": "O 95%; bends P₂O₇ groups"}, {"frequency_cm-1": 248, "symmetry": "Bg", "allowed_in": "Raman", "gruneisen_parameter": 1.08, "slope_cm-1_per_GPa": 2.1, "kinetic_energy_and_motion": "O 49%, Mg 45%"}, {"frequency_cm-1": 253, "symmetry": "Ag", "allowed_in": "Raman", "gruneisen_parameter": 0.51, "slope_cm-1_per_GPa": 1.0, "kinetic_energy_and_motion": "O 56%, P 25%, Mg 19%; turns P₂O₇ groups"}, {"frequency_cm-1": 358, "symmetry": "Bu", "allowed_in": "infrared", "gruneisen_parameter": 1.37, "slope_cm-1_per_GPa": 3.8, "kinetic_energy_and_motion": "Mg 63%, O 31%; stretches Mg–O"}, {"frequency_cm-1": 371, "symmetry": "Ag", "allowed_in": "Raman", "gruneisen_parameter": 1.41, "slope_cm-1_per_GPa": 4.1, "kinetic_energy_and_motion": "Mg 60%, O 34%; stretches Mg–O"}, {"frequency_cm-1": 383, "symmetry": "Bg", "allowed_in": "Raman", "gruneisen_parameter": 1.12, "slope_cm-1_per_GPa": 3.4, "kinetic_energy_and_motion": "O 86%; bends P₂O₇ groups"}, {"frequency_cm-1": 397, "symmetry": "Ag", "allowed_in": "Raman", "gruneisen_parameter": 1.48, "slope_cm-1_per_GPa": 4.6, "kinetic_energy_and_motion": "O 84%; bends P₂O₇ groups"}, {"frequency_cm-1": 397, "symmetry": "Au", "allowed_in": "infrared", "gruneisen_parameter": 2.16, "slope_cm-1_per_GPa": 6.7, "kinetic_energy_and_motion": "Mg 66%, O 28%; stretches Mg–O"}, {"frequency_cm-1": 414, "symmetry": "Bg", "allowed_in": "Raman", "gruneisen_parameter": 2.35, "slope_cm-1_per_GPa": 7.6, "kinetic_energy_and_motion": "O 53%, Mg 43%; stretches Mg–O"}, {"frequency_cm-1": 432, "symmetry": "Ag", "allowed_in": "Raman", "gruneisen_parameter": 0.82, "slope_cm-1_per_GPa": 2.8, "kinetic_energy_and_motion": "O 83%; bends P₂O₇ groups"}, {"frequency_cm-1": 435, "symmetry": "Bu", "allowed_in": "infrared", "gruneisen_parameter": 0.15, "slope_cm-1_per_GPa": 0.5, "kinetic_energy_and_motion": "O 90%; bends P₂O₇ groups"}, {"frequency_cm-1": 481, "symmetry": "Au", "allowed_in": "infrared", "gruneisen_parameter": 0.83, "slope_cm-1_per_GPa": 3.1, "kinetic_energy_and_motion": "O 94%; bends P₂O₇ groups"}, {"frequency_cm-1": 524, "symmetry": "Bu", "allowed_in": "infrared", "gruneisen_parameter": 0.46, "slope_cm-1_per_GPa": 1.9, "kinetic_energy_and_motion": "O 66%, P 33%; bends P₂O₇ groups"}, {"frequency_cm-1": 536, "symmetry": "Bu", "allowed_in": "infrared", "gruneisen_parameter": 0.4, "slope_cm-1_per_GPa": 1.7, "kinetic_energy_and_motion": "O 60%, P 29%; bends P₂O₇ groups"}, {"frequency_cm-1": 551, "symmetry": "Ag", "allowed_in": "Raman", "gruneisen_parameter": 0.34, "slope_cm-1_per_GPa": 1.5, "kinetic_energy_and_motion": "O 60%, P 33%; bends P₂O₇ groups"}, {"frequency_cm-1": 571, "symmetry": "Bg", "allowed_in": "Raman", "gruneisen_parameter": 0.57, "slope_cm-1_per_GPa": 2.5, "kinetic_energy_and_motion": "O 76%, P 21%; bends P₂O₇ groups"}, {"frequency_cm-1": 572, "symmetry": "Au", "allowed_in": "infrared", "gruneisen_parameter": 0.53, "slope_cm-1_per_GPa": 2.4, "kinetic_energy_and_motion": "O 82%, P 18%; bends P₂O₇ groups"}, {"frequency_cm-1": 727, "symmetry": "Ag", "allowed_in": "Raman", "gruneisen_parameter": 0.41, "slope_cm-1_per_GPa": 2.4, "kinetic_energy_and_motion": "P 61%, O 39%; stretches P–O symmetrically"}, {"frequency_cm-1": 951, "symmetry": "Bu", "allowed_in": "infrared", "gruneisen_parameter": 0.71, "slope_cm-1_per_GPa": 5.3, "kinetic_energy_and_motion": "O 89%; stretches P–O"}, {"frequency_cm-1": 1050, "symmetry": "Ag", "allowed_in": "Raman", "gruneisen_parameter": 0.54, "slope_cm-1_per_GPa": 4.4, "kinetic_energy_and_motion": "O 82%, P 18%; stretches P–O symmetrically"}, {"frequency_cm-1": 1080, "symmetry": "Au", "allowed_in": "infrared", "gruneisen_parameter": 0.5, "slope_cm-1_per_GPa": 4.2, "kinetic_energy_and_motion": "O 57%, P 43%; stretches P–O antisymmetrically"}, {"frequency_cm-1": 1095, "symmetry": "Bu", "allowed_in": "infrared", "gruneisen_parameter": 0.65, "slope_cm-1_per_GPa": 5.6, "kinetic_energy_and_motion": "O 61%, P 39%; stretches P–O antisymmetrically"}, {"frequency_cm-1": 1122, "symmetry": "Ag", "allowed_in": "Raman", "gruneisen_parameter": 0.69, "slope_cm-1_per_GPa": 6.0, "kinetic_energy_and_motion": "O 61%, P 39%; stretches P–O antisymmetrically"}, {"frequency_cm-1": 1134, "symmetry": "Bg", "allowed_in": "Raman", "gruneisen_parameter": 0.56, "slope_cm-1_per_GPa": 4.9, "kinetic_energy_and_motion": "O 58%, P 42%; stretches P–O antisymmetrically"}, {"frequency_cm-1": 1142, "symmetry": "Bu", "allowed_in": "infrared", "gruneisen_parameter": 0.81, "slope_cm-1_per_GPa": 7.2, "kinetic_energy_and_motion": "O 89%; stretches P–O antisymmetrically"}], "bulk_modulus_GPa": 128, "percent_change_of_axes_for_1_percent_of_volume": {"a": 0.38, "b": 0.38, "c": 0.29}}, "ground_state": {"method": "r²SCAN", "program": "dft", "energy_above_hull_meV_per_atom": 0, "magnetic_order": "none"}, "notes_on_the_results": {"notes": ["Its harmonic spectrum, by frozen waves, has a mode of 28i cm⁻¹ at q = (1, 0, 1/2) ≡ (0, 1, 1/2), so the crystal may distort at 0 K, and all of this is for the undistorted structure."]}, "run_times": {"this_property": ["r²SCAN relaxation in a fixed cell, 7 runs (11 atoms, 324 k-points): from 7 s (3 steps) to 12 s (5 steps) on 16 vCPUs (AMD EPYC), summing to 71 s.", "r²SCAN DFPT Γ-point phonons with their ground state, 3 runs (11 atoms, 80 k-points): 12 to 13 s each on 16 vCPUs (AMD EPYC), summing to 38 s.", "Together these used 29 vCPU-minutes."]}}